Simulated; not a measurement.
{"formula": "Cr9FeB6", "space_group": "I4/m", "property": "magnetic ground state among collinear orders", "method": {"name": "r²SCAN", "program": "dft", "known_error": "On metals of V to Ni other than oxides and halides in our tests, it told rightly whether a magnet has a net moment or is an antiferromagnet in 82 of 96, made strong magnets' net moments 14% too large on average, and gave moments to 13 of 22 that have no magnetic order. Its competing phases and elements may have used any of our builds. Put on one zero, their energies agreed within 0.13 meV per atom in nine of ten, but about one magnetic run in fifty ended in another state."}, "notes": ["The moments are spins alone, and a site's is that within a sphere whose radius is about 0.4 of its atom's shortest bond.", "A label such as Cr1 counts that element's sites, in the structure's order.", "r²SCAN puts the magnetic metals Cr, Fe and Co too low in energy beside many of their compounds, so one that has been made can seem unstable, most of all where that element is among its competing phases.", "Plain r²SCAN's moments in the antiferromagnetic metals that we tested were about right where the measured ones are large, but 1 to 2 μB too high where those are about 2 μB or less. Plain r²SCAN also gives moments, small or large, to many metals that have no magnetic order."], "caution": "Some of these results are doubtful; see the notes after them.", "values": {"magnetic_order": "antiferromagnetic", "kind_of_order_is_decided_in_this_method": true, "net_moment_μB_per_formula_unit": 0.0, "site_moments_μB": {"Cr1": [0.65, -0.65], "Cr2": [0.84, -0.84], "Fe": [1.99, -1.99], "B2": [0.06, -0.06]}, "list_of_orders": [{"order": "the ground state's order (spins opposed in all of the Cr2–Cr2 pairs at 2.38 Å)", "energy_meV_per_magnetic_atom": -12.0}, {"order": "parallel spins on Fe with Cr1 opposed (0.3 μB on Cr)", "energy_meV_per_magnetic_atom": 0}, {"order": "spins opposed in half of the Cr2–Cr2 pairs at 2.38 Å (0.2 to 0.7 μB on Cr)", "energy_meV_per_magnetic_atom": 0.3}, {"order": "no moments", "energy_meV_per_magnetic_atom": 38}]}, "structure": {"cell": {"a": 5.4, "c": 9.994}, "sites": [["Cr", "2a", 0, 0, 0], ["Cr", "16i", 0.1719, 0.3262, 0.1464], ["Fe", "2b", 0, 0, 0.5], ["B", "4e", 0, 0, 0.248], ["B", "8h", 0.1199, 0.6154, 0]], "relaxed_in": "r²SCAN", "starting_structure": "a calculated one from the Materials Project"}, "ground_state": {"method": "r²SCAN", "program": "dft", "energy_above_hull_meV_per_atom": 42}, "notes_on_the_results": {"notes": ["By their coarse meshes of k-points, the list's energies can be several meV off.", "Spins are opposed in all of the Cr2–Cr2 pairs at 2.38 Å and in all of the Cr1–Cr2 pairs at 2.47 Å.", "This is the lowest state found from 80 collinear starts. The list's distances and energies, per Cr or Fe atom, are from rougher runs with fewer k-points, on the structure relaxed from parallel spins. With the two compared states relaxed and with the full k-points, this state lies 14.5 meV per Cr or Fe atom below the state whose large Fe spins are parallel."]}}